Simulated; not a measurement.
{"formula": "Pt2TiGa", "space_group": "Pmmn", "property": "optical response and colour of a metal", "method": {"name": "r²SCAN", "program": "dft", "known_error": "In our tests on 21 metals, its reflectance near 633 nm missed the measured one by 4 percentage points in the median, but by 19 to 28 in copper, TiN and AuAl₂, and in an earlier test by 38 in VN."}, "notes": ["The spectrum is that of independent particles, without local fields or spin–orbit coupling. The free electrons' damping isn't calculated, but taken as 0.1 eV. The transitions between bands are smeared by 0.1 eV, and their lifetimes, which would smooth peaks and dips, are left out.", "A reflectance is a flat surface's at normal incidence, and the colour is that of its mirror reflection in daylight. They and ε are means over polarisations. The film is free-standing and has that mean ε, and the sunlight is AM1.5G. The sphere is far smaller than the wavelength, and a value for a range is a mean over photon energy. The dip is the lowest clear local minimum from 390 to 750 nm, and its place is only rough.", "The lowest plasmon is taken as the first energy at which ε₁ rises through zero with an ε₂ under 2, or under 5 if that zero is sharp. The strongest peak of energy loss can lie far higher. Over 8 eV ε₁ often grazes zero, so the plasmon can be many eV wide, and another zero could have counted. Its energy hasn't been tested against measurement."], "values": {"unscreened_plasma_energy_of_free_electrons_eV": 3.77, "least_unscreened_plasma_energy_over_polarisations_eV": 3.26, "polarisation_of_plasmon_and_onset": "along a", "lowest_plasmon_eV": 13.4, "interband_onset_eV": null, "reflectance_percent": {"450 nm": 51, "550 nm": 48, "633 nm": 53, "650 nm": 54}, "permittivity_at_633_nm": {"ε1": 3.7, "ε2": 23}, "dip_in_reflectance": {"wavelength_nm": 530, "reflectance_percent": 48}, "interband_ε2": {"0.5 eV": 46, "0.75 eV": 28, "1 eV": 31, "1.25 eV": 27, "1.5 eV": 25, "2 eV": 22, "3 eV": 20, "5 eV": 10}, "colour_CIELAB": {"L*": 76, "a*": 3, "b*": -1, "C*": 4}, "sunlight_absorbed_by_an_opaque_piece_percent": 45, "daylight_through_a_10_nm_film_percent": 23, "width_of_hyperbolic_range_eV": 0.0, "absorption_of_a_small_sphere_in_water_um2_per_um3": {"400 to 700 nm": 11, "700 to 1350 nm": 4.5}, "mean_interband_ε2_from_800_to_2500_nm": 30}, "structure": {"origin_choice": 2, "cell": {"a": 4.621, "b": 5.512, "c": 4.715}, "sites": [["Pt", "4e", 0.25, 0.501, 0.1935], ["Ti", "2a", 0.25, 0.25, 0.688], ["Ga", "2b", 0.25, 0.75, 0.6976]], "relaxed_in": "r²SCAN", "starting_structure": "a guess, made by putting other elements into another crystal's structure, and relaxing or resizing it with learned potentials"}, "ground_state": {"method": "r²SCAN", "program": "dft", "energy_above_hull_meV_per_atom": 0, "magnetic_order": "none"}, "notes_on_the_results": {"notes": ["The free electrons' plasma energy is 3.77 eV (4.3 along a, 3.3 along b and 3.7 along c). The plasmon is given for light polarised along a, where the crystal conducts best. That polarisation's ε₁ first rises through zero at 0.83 eV, but with an ε₂ of 32 that is too damped to count as a plasmon. The lowest zero that is sharp, or has little loss, is the plasmon at 13.40 eV.", "For light polarised along a, the ε₂ of the transitions between bands is already over 1 at 0.3 eV, the lowest energy that is looked at, so no onset is given. A clear window, in which it stays under 1 just above the plasmon, is looked for only where the plasmon lies under 5 eV.", "At 633 nm, by axis, ε is 5.8 + 17i along a, 7.3 + 23i along b and −2.0 + 28i along c. Depending on the polarisation, it reflects 47% along a, 52% along b and 60% along c, a contrast of 13 points.", "The absorption of a small sphere of it in water has no strong, clear peak between 0.5 and 5 eV, but rises to 52 μm² per μm³ by 5 eV. The sphere's plasmon needs ε₁ near −3.5 and a small ε₂.", "From 3.37 eV to 4.21 eV, ε₁ is negative for one polarisation and positive for another, and that is the widest of several such stretches. But to count as hyperbolic it has to be larger in size than ε₂ in both, and no such range is 0.05 eV wide. Within that stretch it comes nearest at 3.60 eV, where ε is −0.68 + 20i along a, −3.4 + 20i along b and 3.0 + 17i along c."]}, "run_times": {"this_property": ["r²SCAN single point with independent-particle optics (8 atoms, 490 k-points, 245-point k-mesh for the optics, 130 bands, k·p interpolation between the k-points): 91 s on 4 vCPUs (AMD EPYC)."]}}